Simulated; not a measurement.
{"formula": "Ca6Pb2NH", "space_group": "Fm-3m", "property": "refractive index and optical absorption", "method": {"name": "r²SCAN by independent particles, moved to HSE06's gap, without excitons, local fields, phonons or spin–orbit coupling", "program": "dft", "known_error": "In our tests on 54 crystals with direct gaps over 1.2 eV, it missed the refractive index measured below the gap by 3% on average, while Abbe numbers were about a quarter too high, and absorption near the edge was often only half the measured."}, "notes": ["The onsets share the error of HSE06's gap. In our tests on 56 compounds of Tl, Pb or Bi, HSE06 without spin–orbit coupling missed the measured gap by 0.5 eV on average, and was usually too wide.", "The remaining notes are on the crystal's structure and ground state.", "The ground state's two gaps alone don't show whether spin–orbit coupling has inverted the bands.", "Without spin–orbit coupling, the gap in r²SCAN of a compound of Pb, Bi or Po can be far wider than the real one, as it is in PbTe and Bi₂Te₃.", "With spin–orbit coupling a gap in r²SCAN is usually too narrow, unless the bands are inverted, so it needn't be nearer the real one than the gap without."], "caution": "Some of these results are doubtful; see the notes after them.", "structure": {"cell": {"a": 9.867}, "sites": [["Ca", "24e", 0.2398, 0, 0], ["Pb", "8c", 0.25, 0.25, 0.25], ["N", "4a", 0, 0, 0], ["H", "4b", 0.5, 0.5, 0.5]], "relaxed_in": "r²SCAN", "starting_structure": "a calculated one from the Alexandria database"}, "values": {"refractive_index_at_long_wavelengths": 3.56, "electronic_permittivity": 12.7, "refractive_index_at_589_nm": 3.93, "abbe_number": null, "onset_of_direct_absorption_at_1_per_μm_eV": 1.04, "onset_above_band_gap_eV": 0.0, "onset_of_direct_absorption_at_10_per_μm_eV": 1.38, "direct_absorption_at_589_nm_per_μm": 34, "efficiency_of_an_ideal_solar_cell_0.5_μm_thick_by_direct_absorption_percent": 31.7}, "ground_state": {"method": "r²SCAN", "program": "dft", "energy_above_hull_meV_per_atom": 0, "magnetic_order": "none"}, "notes_on_the_results": {"notes": ["Every transition is moved up by 0.26 eV, which makes the least direct gap 1.04 eV, as in HSE06. That is also its band gap.", "The transition across r²SCAN's least direct gap, at Γ, is allowed: its Kane energy 2|p|²/m is 4.18 eV, as a mean over polarisations. Several states lie at each end, and the Kane energy is summed over those at one end.", "Up to 8 eV, the mean ε₂, smoothed by 0.1 eV, has peaks of 15 at 2.4 eV, 13 at 4.6 eV and 3.2 at 7.4 eV.", "Light of 589 nm lies above the direct gap, so the index there is the real part of a complex one, which we haven't tested and which can change fast with the wavelength. The index doesn't rise from 656 nm to 486, where it is 4.11 and 3.32, so it has no Abbe number.", "Sunlight (AM1.5G) offers 46.1 mA/cm² above the band gap of 1.04 eV, of which a film 500 nm thick on a mirror, with no reflection at its front, absorbs 45.8. With only the radiative loss of a perfect absorber with that gap, a film's efficiency would be 31.7%.", "Spin–orbit coupling, which is left out, narrows the least direct gap by 0.27 eV, and may move the onsets by as much."]}, "run_times": {"this_property": ["HSE06 single point (10 atoms, 4×4×4 k-mesh): 9 s on 16 vCPUs (Intel Xeon).", "r²SCAN single point with independent-particle optics (10 atoms, 5×5×5 k-mesh, 122 bands, k·p interpolation between the k-points): 36 s on 4 vCPUs (Intel Xeon).", "r²SCAN single point with independent-particle optics (10 atoms, 5×5×5 k-mesh, 1 k-point for the optics, 46 empty bands): 15 s on 4 vCPUs (Intel Xeon).", "Together these used 5.8 vCPU-minutes."]}}